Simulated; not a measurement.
{"formula": "Cs3CaHg2Br9", "space_group": "P-3m1", "property": "relaxed structure and formation energy", "method": {"name": "r²SCAN+rVV10", "program": "dft"}, "notes": ["A learned potential took the relaxation's first steps, and DFT finished it. No distortion of lower symmetry was looked for, except any that an order of spins or orbitals brings, so the crystal may be unstable against one.", "The values with spin–orbit coupling rest on a further run, with no atom moved. All the others leave it out.", "The hull is built from a list of measured and predicted phases of these elements, in the same method. Most of those were relaxed by a learned potential and then loosely by DFT, which in a few left the potential's cell as it was.", "A label such as Cs1 counts that element's sites, in the structure's order.", "The formation energy is relative to bcc Cs, fcc Ca, solid Hg and solid Br₂.", "Our list of phases has no other structure of this formula, so none was compared."], "caution": "Some of these results are doubtful; see the notes after them.", "values": {"formation_energy_eV_per_atom": -1.522, "energy_above_hull_meV_per_atom": 20, "cohesive_energy_eV_per_atom": 2.81, "band_gap_eV": 0.94, "gap_is_direct": false, "least_direct_gap_eV": 0.99, "density_g_per_cm3": 4.95, "volume_Å3_per_atom": 34.86, "magnetic_order": "none", "formation_energy_with_spin_orbit_eV_per_atom": -1.516, "band_gap_with_spin_orbit_eV": 0.89, "least_direct_gap_with_spin_orbit_eV": 0.89, "dimensions_of_bonding": 3, "is_polar": false, "nearest_neighbours_Å": {"Hg–Br": 2.77, "Ca–Br": 2.83, "Cs–Br": 3.93}, "neighbours": {"Cs1": "12 Br at 3.95 Å [CsBr₁₂ cuboctahedron]", "Cs2": "12 Br (3 at 3.93, 6 at 3.95 and 3 at 3.97 Å) [CsBr₁₂ cuboctahedron]", "Ca": "6 Br at 2.83 Å [CaBr₆ octahedron]", "Hg": "6 Br (3 at 2.77 and 3 at 2.78 Å) [HgBr₆ octahedron]", "Br1": "2 Hg at 2.77 Å (180° apart) and 4 Cs (2 at 3.93 and 2 at 3.95 Å)", "Br2": "1 Hg at 2.78 Å, 1 Ca at 2.83 Å and 4 Cs (3 at 3.95 and 1 at 3.97 Å)"}, "lowest_mixture_of_other_formulas": [{"formula": "CsHgBr3", "space_group": "C2/c", "share_of_atoms": 0.667, "formation_energy_eV_per_atom": -1.186, "structure_is_from": "the Materials Project"}, {"formula": "CsCaBr3", "space_group": "Pm-3m", "share_of_atoms": 0.333, "formation_energy_eV_per_atom": -2.254, "structure_is_from": "the Materials Project"}], "energy_above_that_mixture_meV_per_atom": 20}, "structure": {"cell": {"a": 7.9, "c": 9.676}, "sites": [["Cs", "1a", 0, 0, 0], ["Cs", "2d", "1/3", "2/3", 0.3307], ["Ca", "1b", 0, 0, 0.5], ["Hg", "2d", "1/3", "2/3", 0.8366], ["Br", "3e", 0.5, 0, 0], ["Br", "6i", 0.1686, 0.8314, 0.6688]], "relaxed_in": "r²SCAN+rVV10", "before_relaxation": {"source": "a calculated one from the Alexandria database", "space_group": "P-3m1", "cell": {"a": 8.067, "c": 9.89}, "sites": [["Cs", "1a", 0, 0, 0], ["Cs", "2d", "1/3", "2/3", 0.3319], ["Ca", "1b", 0, 0, 0.5], ["Hg", "2d", "1/3", "2/3", 0.8359], ["Br", "3e", 0.5, 0, 0], ["Br", "6i", 0.1682, 0.8318, 0.6685]]}}, "notes_on_the_results": {"notes": ["Through its 6 Br, Ca shares corners with 6 Hg. Through its 6 Br, Hg shares corners with 3 Ca and 3 Hg (Hg–Br–Hg 180°). That count leaves out Cs.", "No moments survive from a start with parallel spins.", "The band gap is indirect, from K to Γ. The least direct gap lies at Γ.", "At its size, the gap in r²SCAN+rVV10 is typically 20 to 40% too narrow, by our tests, and can be under half the real one."], "on_the_method": {"known_error": "On compounds with a large volume per atom in our tests, it missed measured formation enthalpies by 0.06 eV per atom and volumes by 1.7% on average. Its competing phases and elements may have used any of our builds. Put on one zero, their energies agreed within 0.13 meV per atom in nine of ten, but about one magnetic run in fifty ended in another state."}}, "run_times": {"relaxation_and_ground_state": ["The learned potential PET-MAD, first guess at the structure, which DFT may not use (15 atoms): 14 s on 4 vCPUs (Intel Xeon).", "r²SCAN+rVV10 single point, 3 runs (15 atoms): from 17 s (36 k-points) to 33 s (100 k-points) on 4 vCPUs (Intel Xeon), summing to 81 s.", "r²SCAN+rVV10 single point (15 atoms, 144 k-points): 17 s on 16 vCPUs (Intel Xeon).", "r²SCAN+rVV10 relaxation (15 atoms, 36 k-points, 5 steps): 7 s on 16 vCPUs (Intel Xeon).", "r²SCAN+rVV10 single point with band energies, 2 runs (15 atoms, 4×4×4 k-mesh): 6 s (bands at 39 k-points) and 10 s (bands at 13 k-points) on 16 vCPUs.", "r²SCAN+rVV10+SOC single point with band energies (15 atoms, 36 k-points, bands at 9 k-points): 29 s on 16 vCPUs (Intel Xeon).", "Together these used 25 vCPU-minutes."]}}